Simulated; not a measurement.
{"formula": "Rb10O3Br4", "space_group": "I4/mmm", "property": "electric field gradients and quadrupole couplings", "method": {"name": "r²SCAN+rVV10", "program": "dft", "known_error": "In our tests on 74 crystals, 83 quadrupole couplings of various elements lay typically 10% from the measured ones, and within 25% four times in five, though small ones can be far off."}, "notes": ["The gradients are for atoms at rest. Vzz is the tensor's principal value of largest size. A coupling is the size of eQVzz/h, for the isotope's tabulated quadrupole moment Q (Stone, IAEA, INDC(NDS)-0833, 2021). A site's number counts its element's sites in the structure's order."], "caution": "The crystal's structure or ground state is in some doubt; see the notes after the results.", "values": {"sites": {"Rb1": {"Vzz_1e21_V_per_m2": -20.9, "asymmetry": 0.02, "isotope": "87Rb", "quadrupole_coupling_size_MHz": 67.5, "highest_NQR_line_MHz": 33.8}, "Rb2": {"Vzz_1e21_V_per_m2": -20.3, "asymmetry": 0.0, "isotope": "87Rb", "quadrupole_coupling_size_MHz": 65.5, "highest_NQR_line_MHz": 32.7}, "Rb3": {"Vzz_1e21_V_per_m2": -11.5, "asymmetry": 0.0, "isotope": "87Rb", "quadrupole_coupling_size_MHz": 37.0, "highest_NQR_line_MHz": 18.5}, "Rb4": {"Vzz_1e21_V_per_m2": -19.9, "asymmetry": 0.07, "isotope": "87Rb", "quadrupole_coupling_size_MHz": 64.1, "highest_NQR_line_MHz": 32.1}, "O1": {"Vzz_1e21_V_per_m2": 0.3, "asymmetry": 0.0, "isotope": "17O", "quadrupole_coupling_size_MHz": 0.186, "highest_NQR_line_MHz": 0.056}, "O2": {"Vzz_1e21_V_per_m2": 0.52, "asymmetry": 0.0, "isotope": "17O", "quadrupole_coupling_size_MHz": 0.323, "highest_NQR_line_MHz": 0.097}, "Br1": {"Vzz_1e21_V_per_m2": -1.65, "asymmetry": 0.0, "Vzz_axis": "along c (towards a neighbouring Rb)", "isotope": "79Br", "quadrupole_coupling_size_MHz": 12.3, "highest_NQR_line_MHz": 6.16}, "Br2": {"Vzz_1e21_V_per_m2": -1.01, "asymmetry": 0.0, "Vzz_axis": "along c", "isotope": "79Br", "quadrupole_coupling_size_MHz": 7.55, "highest_NQR_line_MHz": 3.77}}}, "structure": {"cell": {"a": 5.411, "c": 38.61}, "sites": [["Rb", "4c", 0, 0.5, 0], ["Rb", "4e", 0, 0, 0.0703], ["Rb", "4e", 0, 0, 0.2094], ["Rb", "8g", 0, 0.5, 0.1384], ["O", "2a", 0, 0, 0], ["O", "4e", 0, 0, 0.1416], ["Br", "4e", 0, 0, 0.2999], ["Br", "4e", 0, 0, 0.4315]], "relaxed_in": "r²SCAN+rVV10", "starting_structure": "a calculated one from the Alexandria database"}, "ground_state": {"method": "r²SCAN+rVV10", "program": "dft", "energy_above_hull_meV_per_atom": 19, "magnetic_order": "none"}, "notes_on_the_results": {"notes": ["By Löwdin's projections, Br1's p orbital along the axis of Vzz holds 1.92 electrons, and the two across it 1.92 each on average; Br2's p orbital along the axis of Vzz holds 1.92 electrons, and the two across it 1.91 each on average. These counts move charge from anions to cations, so they compare only between sites with like neighbours, and to about 0.03 electron. In our tests an imbalance of under 0.2 electron followed the gradient poorly.", "The remaining notes are on the crystal's structure and ground state.", "At its size, the gap in r²SCAN+rVV10 is typically 20 to 40% too narrow, by our tests, and can be under half the real one."]}, "run_times": {"this_property": ["r²SCAN+rVV10 single point with electric field gradients (17 atoms, 81 k-points): 42 s on 4 vCPUs (Intel Xeon).", "r²SCAN+rVV10 single point (17 atoms, 81 k-points): 99 s on 4 vCPUs (Intel Xeon).", "Together these used 9.4 vCPU-minutes."]}}